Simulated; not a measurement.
{"formula": "Th2ZrB6C3", "space_group": "P6/mmm", "property": "relaxed structure and formation energy", "method": {"name": "r²SCAN", "program": "our DFT code", "known_error": "On alloys and other crystals with few anions or none in our tests, it missed measured formation enthalpies by 0.05 eV per atom and volumes by 1.5% on average. Its competing phases and elements may have used any of our builds. Put on one zero, their energies agreed within 0.13 meV per atom in nine of ten, but about one magnetic run in fifty ended in another state."}, "notes": ["A learned potential took the relaxation's first steps, and DFT finished it. No distortion of lower symmetry was looked for, except any that an order of spins or orbitals brings, so the crystal may be unstable against one.", "The values with spin–orbit coupling rest on a further run, with no atom moved. All the others leave it out. In our tests on ThN and ThTe, the coupling raised the formation energy by 0.01 eV per atom in our DFT code, but by 0.06 and 0.03 in VASP.", "The hull is built from a list of measured and predicted phases of these elements, in the same method. Most of those were relaxed by a learned potential and then loosely by DFT, which in a few left the potential's cell as it was.", "In our tests the cohesive energies of 22 transition metals missed by 0.4 eV per atom on average, and a compound carries its elements' errors in proportion.", "In our tests the cohesive energies of Th to Cm missed by up to 1 eV per atom.", "The states at the Fermi level are averaged over about 0.1 eV.", "Our list of phases has no other structure of this formula, so none was compared.", "Thorium has no stable isotope, so this crystal is radioactive."], "values": {"formation_energy_eV_per_atom": -0.672, "energy_above_hull_meV_per_atom": 0, "cohesive_energy_eV_per_atom": 7.14, "band_gap_eV": 0.0, "states_at_fermi_level_per_eV_per_atom": 0.26, "unenhanced_sommerfeld_coefficient_mJ_per_K2_per_mol_of_atoms": 0.62, "density_g_per_cm3": 7.96, "volume_Å3_per_atom": 11.41, "magnetic_order": "none", "formation_energy_with_spin_orbit_eV_per_atom": -0.667, "band_gap_with_spin_orbit_eV": 0.0, "states_at_fermi_level_with_spin_orbit_per_eV_per_atom": 0.26, "dimensions_of_bonding": 3, "is_polar": false, "nearest_neighbours_Å": {"B–C": 1.51, "Zr–B": 2.55, "Th–C": 2.63}, "neighbours": {"Th": "6 C at 2.63 Å, 12 B at 3.03 Å, 5 Th (2 at 3.60 and 3 at 3.83 Å) and 3 Zr at 3.83 Å", "Zr": "12 B at 2.55 Å, 2 Zr at 3.60 Å and 6 Th at 3.83 Å", "B": "1 C at 1.51 Å, 2 B at 1.81 Å and 2 Zr at 2.55 Å", "C": "2 B at 1.51 Å (180° apart) and 4 Th at 2.63 Å"}, "lowest_mixture_of_other_formulas": [{"formula": "ThB2C", "space_group": "R-3m", "share_of_atoms": 0.667, "formation_energy_eV_per_atom": -0.591, "structure_is_from": "the Materials Project"}, {"formula": "ZrB2", "space_group": "P6/mmm", "share_of_atoms": 0.25, "formation_energy_eV_per_atom": -1.063, "structure_is_from": "the Materials Project"}, {"formula": "C", "share_of_atoms": 0.083}], "energy_above_that_mixture_meV_per_atom": -12}, "structure": {"cell": {"a": 6.63, "c": 3.597}, "sites": [["Th", "2c", "1/3", "2/3", 0], ["Zr", "1a", 0, 0, 0], ["B", "6k", 0.2724, 0, 0.5], ["C", "3g", 0.5, 0, 0.5]], "relaxed_in": "r²SCAN", "before_relaxation": {"source": "a calculated one, made by putting other elements into a structure from the Materials Project or the Crystallography Open Database and relaxing it with the learned potential PET-OMat", "space_group": "P6/mmm", "cell": {"a": 6.624, "c": 3.6}, "sites": [["Th", "2c", "1/3", "2/3", 0], ["Zr", "1a", 0, 0, 0], ["B", "6k", 0.2723, 0, 0.5], ["C", "3g", 0.5, 0, 0.5]]}}, "notes_on_the_results": {"notes": ["Through its 6 C, Th shares faces with 2 Th, edges with 3 Th, and corners with 6 Th (Th–C–Th 180°). That count leaves out Zr and B.", "The formation energy is relative to fcc Th, ω-Zr (lower in r²SCAN than its usual form), α-rhombohedral B and graphite.", "No lower state came from starting with parallel or opposed spins."]}, "run_times": {"relaxation_and_ground_state": ["The learned potential PET-MAD, first guess at the structure, which DFT may not use (12 atoms): 12 s on 4 vCPUs (AMD EPYC).", "Our DFT code, r²SCAN single point, 6 runs (12 atoms): from 5 s (270 k-points, light settings) to 7 s (270 k-points, spin-polarised, light settings) on 4 vCPUs (AMD EPYC), summing to 37 s.", "Our DFT code, r²SCAN single point, 3 runs (24 atoms, spin-polarised, light settings): from 5 s (135 k-points) to 22 s (180 k-points) on 16 vCPUs, summing to 44 s.", "Our DFT code, r²SCAN relaxation (12 atoms, 396 k-points, 6 steps): 4 s on 16 vCPUs (AMD EPYC).", "Our DFT code, r²SCAN single point with band energies (12 atoms, 396 k-points, bands at 148 k-points): 4 s on 16 vCPUs (AMD EPYC).", "Our DFT code, r²SCAN single point with density of states (12 atoms, 200 k-points, 1,600-point k-mesh for the density of states): 6 s on 4 vCPUs (AMD EPYC).", "Our DFT code, r²SCAN+SOC single point with density of states (12 atoms, 200 k-points, 1,600-point k-mesh for the density of states): 14 s on 16 vCPUs (Intel Xeon).", "Together these used 21 vCPU-minutes."]}}